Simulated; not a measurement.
{"material": "amorphous SiO₂/largely crystalline HfO₂ with an oxide layer of 50% Ga and 50% In", "family": "dipole layers between amorphous silica and largely crystalline hafnia", "design": {"dopant": "Ga", "codopant": "In", "share": 50}, "added_cations_1e14_per_cm2": {"Ga": 3.63, "In": 3.63}, "method": "Learned potentials made this structure. NEP89 quenched the two films, and PET-MAD relaxed them, and then, with every mass set to 25 u, melted the middle of the stack at 5000 K, held it at 3200 K for 4.5 ps, cooled it to 1400 K in 9 ps and then to 100 K, and relaxed it. r²SCAN at 500 eV (PAW, Γ point, dipole correction) then relaxed it for up to 12 steps, towards 0.12 eV/Å. Atoms tagged 0 stayed where the potentials put them, and those tagged 2 moved as one body. The undoped stacks' and crystalline oxides' values were calculated beforehand in the DFT code, with the same PAW files. A threshold shift is the vacuum step of a blank, which is the same stack with a layer of HfO₂, less this stack's.", "check_against_measurements": "This method missed its check: for six elements, differences between mean shifts were 0.32 V off, where 0.25 was allowed and predicting no change gives 0.44. That supports a large change's direction, and not its size. The other quantities are unchecked. No measured shift was compared for Ga. No measured shift was compared for In.", "limits": "There is no silicon channel, gate metal or fixed charge, and the layer was put at the interface by hand. The potentials have no explicit long-range electrostatics. PET-MAD's energies favour large dipoles more than r²SCAN's do, so it probably exaggerates differences between layers. The slab's free faces can set its gap. The melt's height is fixed by an assumed volume for each oxide, which the added thickness mostly repeats.", "note": "This is one small glass. Its step scatters from glass to glass by 0.6 to 1.2 V, depending on the layer, so only the mean of many is a prediction. A state's shares are as the DFT code divides it among the atoms, and another division would give other shares.", "zero_of_the_shifts": "The blank only adds HfO₂ to HfO₂, which should shift nothing, yet its vacuum step lies 0.26 ± 0.05 V from that of the stack with no layer, for an unknown cause. So the zero of these shifts is unsure by about that much, and those from the blank were mostly more negative than the measured ones. This layer's mean shift is negative from the blank and positive from the stack with no layer, so the calculation doesn't show which way it moves a threshold.", "threshold_shift_of_all_cells_V": {"mean": -0.091, "standard_error": 0.069, "cells": 128, "mean_from_the_stack_with_no_layer": 0.173}, "r2SCAN": {"vacuum_step_hafnia_less_silica_eV": -2.188, "slab_gap_eV": 3.156, "highest_filled_state_shares": {"O": 0.95, "Si": 0.02, "Hf": 0.0, "In": 0.02, "Ga": 0.01}, "lowest_empty_state_shares": {"O": 0.53, "Si": 0.01, "Hf": 0.07, "In": 0.34, "Ga": 0.05}, "threshold_shift_V": 0.618, "largest_force_left_eV_per_angstrom": 0.064, "dopants": {"Ga": {"effective_coordination_number": 4.12, "oxygen_bond_angstrom": 1.857, "share_of_its_oxygens_on_Si": 0.29, "share_of_its_oxygens_on_Hf": 0.5}, "In": {"effective_coordination_number": 4.71, "oxygen_bond_angstrom": 2.146, "share_of_its_oxygens_on_Si": 0.19, "share_of_its_oxygens_on_Hf": 0.62}}, "Si_O_Si_bridges": 45, "oxygens_on_one_Si": 6, "O_O_bonds": 0}, "structure_from_the_learned_potentials": {"cell_angstrom": [10.5, 10.5, 29.0], "elements": "O Si Si O O Si Si O O Si O O O O O O Si Si O O O O O Si O O O O O Si O O Si Si Si O O O O O Si O Si O O Si O Si O O O O O O Si Si Si O Si O Si O O O O O Si Si Si O O O O O O O Hf O O Hf Hf O Hf O Hf O O Hf O O O Hf O O Hf O Hf O O Hf O O O O Hf O O O Hf Hf O O O Hf O Hf O Hf O O O Hf O Hf O Hf O O O Hf O O Hf O O Hf O Hf O O O Hf O O In O O O O Ga O O O In Ga In Ga O O O In O Ga O", "tags": "01110110100100100000110011110000010110001101001101000110001101001101100012212112121121211212222111121122221221122221211121122112121112212211212211111111111111111111", "positions_angstrom": [[3.617, 1.126, 7.614], [0.394, 0.899, 11.759], [8.175, 0.874, 12.142], [8.129, 0.88, 10.513], [2.63, 7.328, 5.788], [6.761, 5.802, 12.05], [2.922, 2.413, 11.637], [6.095, 4.151, 6.025], [6.812, 6.93, 13.186], [1.507, 3.139, 6.41], [9.418, 0.23, 6.242], [2.104, 8.175, 10.372], [2.141, 4.634, 6.171], [0.182, 6.115, 6.234], [6.132, 2.88, 10.384], [10.441, 2.784, 6.078], [6.279, 2.517, 6.215], [1.749, 6.162, 6.564], [7.219, 9.412, 7.093], [8.988, 1.961, 8.164], [2.605, 9.293, 12.86], [6.546, 5.975, 15.973], [2.459, 2.173, 5.514], [8.832, 9.543, 7.194], [6.253, 4.317, 12.59], [4.515, 8.569, 11.202], [9.031, 8.053, 10.825], [9.616, 1.553, 12.58], [9.32, 8.074, 6.798], [2.61, 7.685, 8.883], [4.846, 8.746, 6.554], [6.202, 2.205, 7.814], [6.778, 5.261, 7.015], [9.441, 8.802, 12.204], [9.443, 6.507, 7.17], [0.166, 1.241, 10.175], [1.784, 1.461, 12.364], [1.699, 2.822, 8.005], [9.465, 6.393, 8.801], [7.808, 2.2, 5.763], [10.258, 6.064, 13.029], [5.688, 6.229, 10.914], [3.26, 8.761, 6.331], [0.024, 5.977, 11.396], [5.09, 1.649, 5.498], [9.194, 1.832, 6.54], [2.929, 1.757, 10.151], [3.024, 8.186, 11.779], [9.324, 9.931, 8.693], [8.07, 5.626, 11.075], [3.969, 6.852, 9.197], [2.619, 8.9, 7.809], [6.53, 4.688, 8.515], [3.169, 6.757, 12.494], [5.924, 2.842, 11.985], [3.077, 2.262, 8.641], [6.088, 8.315, 7.461], [6.265, 6.781, 6.97], [9.283, 6.487, 10.43], [2.482, 3.931, 11.824], [3.602, 1.123, 5.984], [4.419, 2.296, 12.281], [8.343, 5.433, 6.67], [1.749, 6.509, 8.171], [8.224, 9.819, 12.683], [9.882, 7.661, 13.286], [5.746, 3.326, 8.892], [9.284, 0.905, 9.372], [5.112, 7.494, 10.15], [5.972, 8.356, 9.093], [3.092, 10.142, 5.481], [4.138, 3.494, 8.742], [1.635, 4.395, 18.019], [0.201, 7.869, 21.496], [0.25, 9.62, 23.45], [1.056, 5.503, 13.9], [1.615, 9.618, 21.976], [4.68, 9.053, 15.239], [4.069, 6.069, 19.91], [6.864, 2.612, 21.994], [10.4, 7.785, 19.274], [5.453, 0.866, 21.506], [8.034, 2.669, 17.253], [6.569, 2.678, 19.932], [9.456, 4.363, 23.086], [9.129, 4.592, 16.978], [8.308, 9.616, 23.516], [0.063, 4.28, 19.327], [1.26, 2.637, 15.089], [7.976, 4.362, 21.707], [3.914, 1.031, 14.691], [6.864, 6.113, 21.994], [3.051, 9.616, 23.51], [8.31, 6.116, 23.516], [1.615, 2.618, 21.973], [6.366, 9.612, 19.78], [5.396, 7.717, 19.432], [3.808, 8.064, 18.274], [6.981, 0.945, 17.937], [6.867, 9.614, 21.99], [1.885, 9.9, 15.854], [4.282, 0.191, 17.928], [5.494, 2.612, 23.466], [5.449, 4.361, 21.508], [1.614, 6.118, 21.976], [2.73, 7.869, 21.692], [9.338, 5.933, 19.339], [7.979, 7.864, 21.702], [9.454, 7.865, 23.086], [5.309, 4.37, 19.422], [6.662, 6.054, 19.747], [5.45, 7.857, 21.507], [8.309, 2.612, 23.519], [9.456, 0.865, 23.085], [5.495, 6.11, 23.466], [2.515, 9.61, 17.817], [0.199, 4.367, 21.494], [5.495, 1.039, 19.376], [9.306, 9.551, 19.608], [9.11, 7.778, 17.642], [0.251, 2.618, 23.451], [2.716, 6.229, 18.416], [9.409, 2.598, 18.893], [4.197, 4.366, 23.088], [5.494, 9.614, 23.457], [5.298, 4.325, 16.08], [1.306, 6.138, 19.89], [2.733, 0.866, 21.69], [6.356, 2.581, 15.905], [4.198, 7.865, 23.088], [1.382, 7.754, 17.862], [6.656, 7.815, 17.906], [0.032, 0.809, 19.303], [2.728, 4.37, 21.692], [0.25, 6.116, 23.452], [7.948, 9.493, 17.916], [0.204, 0.872, 21.494], [4.199, 0.865, 23.086], [1.456, 9.697, 19.648], [1.293, 2.594, 19.887], [7.981, 0.864, 21.699], [7.858, 6.079, 17.817], [3.052, 2.617, 23.502], [3.052, 6.119, 23.507], [10.119, 4.039, 15.067], [9.639, 0.209, 17.468], [7.215, 9.587, 15.954], [6.92, 1.733, 12.668], [3.759, 2.851, 16.734], [3.191, 9.809, 14.451], [1.576, 1.136, 17.851], [3.803, 4.344, 14.535], [6.706, 4.216, 17.862], [5.557, 0.492, 15.977], [2.608, 2.713, 18.223], [0.384, 0.944, 15.96], [3.082, 2.635, 15.04], [4.104, 2.67, 19.351], [4.329, 5.181, 17.64], [9.21, 2.229, 15.709], [6.378, 7.848, 14.958], [0.192, 9.805, 11.95], [2.738, 5.16, 13.136], [9.114, 5.11, 13.671]]}, "structure_after_r2SCAN": {"cell_angstrom": [10.5, 10.5, 29.0], "elements": "O Si Si O O Si Si O O Si O O O O O O Si Si O O O O O Si O O O O O Si O O Si Si Si O O O O O Si O Si O O Si O Si O O O O O O Si Si Si O Si O Si O O O O O Si Si Si O O O O O O O Hf O O Hf Hf O Hf O Hf O O Hf O O O Hf O O Hf O Hf O O Hf O O O O Hf O O O Hf Hf O O O Hf O Hf O Hf O O O Hf O Hf O Hf O O O Hf O O Hf O O Hf O Hf O O O Hf O O In O O O O Ga O O O In Ga In Ga O O O In O Ga O", "tags": "01110110100100100000110011110000010110001101001101000110001101001101100012212112121121211212222111121122221221122221211121122112121112212211212211111111111111111111", "positions_angstrom": [[3.617, 1.126, 7.614], [0.328, 0.87, 11.729], [8.104, 0.863, 12.117], [8.099, 0.886, 10.494], [2.63, 7.328, 5.788], [6.756, 5.75, 11.977], [2.844, 2.365, 11.566], [6.095, 4.151, 6.025], [6.841, 6.947, 13.036], [1.507, 3.139, 6.41], [9.418, 0.23, 6.242], [2.044, 8.134, 10.335], [2.141, 4.634, 6.171], [0.182, 6.115, 6.234], [6.133, 2.886, 10.383], [10.441, 2.784, 6.078], [6.279, 2.517, 6.215], [1.749, 6.162, 6.564], [7.219, 9.412, 7.093], [8.988, 1.961, 8.164], [2.406, 9.195, 12.707], [6.339, 5.878, 15.669], [2.459, 2.173, 5.514], [8.832, 9.543, 7.194], [6.205, 4.306, 12.597], [4.482, 8.518, 11.205], [8.885, 7.993, 10.824], [9.56, 1.502, 12.598], [9.32, 8.074, 6.798], [2.61, 7.685, 8.883], [4.846, 8.746, 6.554], [6.202, 2.205, 7.814], [6.778, 5.261, 7.015], [9.316, 8.786, 12.166], [9.443, 6.507, 7.17], [0.128, 1.277, 10.17], [1.739, 1.392, 12.327], [1.699, 2.822, 8.005], [9.465, 6.393, 8.801], [7.808, 2.2, 5.763], [10.166, 6.117, 13.041], [5.693, 6.179, 10.841], [3.26, 8.761, 6.331], [-0.024, 6.017, 11.421], [5.09, 1.649, 5.498], [9.194, 1.832, 6.54], [2.923, 1.671, 10.115], [2.97, 8.105, 11.703], [9.324, 9.931, 8.693], [8.064, 5.506, 11.021], [3.969, 6.852, 9.197], [2.619, 8.9, 7.809], [6.53, 4.688, 8.515], [3.155, 6.679, 12.414], [5.867, 2.838, 11.964], [3.077, 2.262, 8.641], [6.088, 8.315, 7.461], [6.265, 6.781, 6.97], [9.24, 6.449, 10.412], [2.293, 3.856, 11.669], [3.602, 1.123, 5.984], [4.34, 2.347, 12.226], [8.343, 5.433, 6.67], [1.749, 6.509, 8.171], [8.11, 9.808, 12.649], [9.798, 7.708, 13.293], [5.746, 3.326, 8.892], [9.261, 0.906, 9.36], [5.12, 7.478, 10.136], [5.972, 8.356, 9.093], [3.092, 10.142, 5.481], [4.138, 3.494, 8.742], [1.305, 4.3, 17.592], [-0.187, 7.775, 21.106], [-0.138, 9.526, 23.061], [0.973, 5.531, 13.875], [1.228, 9.525, 21.586], [4.434, 8.962, 15.05], [3.691, 5.962, 19.532], [6.476, 2.518, 21.604], [10.062, 7.706, 18.92], [5.065, 0.773, 21.116], [7.704, 2.56, 16.982], [6.203, 2.589, 19.538], [9.068, 4.269, 22.696], [8.974, 4.494, 16.928], [7.92, 9.522, 23.126], [-0.334, 4.222, 18.874], [1.036, 2.565, 14.897], [7.588, 4.268, 21.318], [3.672, 0.943, 14.449], [6.476, 6.019, 21.604], [2.663, 9.523, 23.12], [7.922, 6.022, 23.126], [1.227, 2.524, 21.583], [6.003, 9.512, 19.41], [5.022, 7.629, 19.044], [3.434, 7.977, 17.926], [6.618, 0.847, 17.591], [6.48, 9.52, 21.6], [1.551, 9.814, 15.538], [3.898, 0.089, 17.638], [5.106, 2.518, 23.077], [5.061, 4.268, 21.118], [1.226, 6.025, 21.586], [2.342, 7.775, 21.302], [8.966, 5.905, 19.091], [7.591, 7.77, 21.313], [9.066, 7.771, 22.696], [4.937, 4.272, 19.039], [6.286, 5.971, 19.372], [5.062, 7.764, 21.117], [7.921, 2.518, 23.13], [9.068, 0.772, 22.695], [5.107, 6.017, 23.077], [2.146, 9.514, 17.486], [-0.189, 4.274, 21.104], [5.107, 0.952, 19.02], [8.941, 9.472, 19.268], [8.762, 7.686, 17.309], [-0.136, 2.524, 23.062], [2.369, 6.134, 18.018], [9.015, 2.461, 18.636], [3.809, 4.272, 22.698], [5.106, 9.521, 23.067], [5.076, 4.264, 15.735], [0.948, 6.031, 19.483], [2.345, 0.772, 21.3], [6.105, 2.506, 15.563], [3.81, 7.771, 22.698], [1.018, 7.661, 17.481], [6.3, 7.734, 17.532], [-0.327, 0.741, 18.946], [2.341, 4.277, 21.302], [-0.138, 6.022, 23.062], [7.619, 9.404, 17.605], [-0.184, 0.778, 21.104], [3.811, 0.771, 22.697], [1.087, 9.588, 19.301], [0.925, 2.54, 19.487], [7.593, 0.771, 21.31], [7.522, 6.01, 17.551], [2.664, 2.524, 23.113], [2.664, 6.025, 23.117], [10.012, 4.02, 15.004], [9.305, 0.113, 17.118], [6.982, 9.544, 15.63], [6.841, 1.71, 12.643], [3.543, 2.752, 16.494], [2.956, 9.735, 14.275], [1.226, 1.042, 17.507], [3.59, 4.229, 14.279], [6.42, 4.128, 17.527], [5.324, 0.437, 15.665], [2.26, 2.617, 17.885], [0.046, 0.846, 15.596], [2.849, 2.539, 14.815], [3.723, 2.593, 19.061], [4.048, 5.154, 17.256], [8.953, 2.243, 15.479], [6.152, 7.798, 14.738], [0.06, 9.782, 11.859], [2.546, 5.106, 12.947], [9.015, 5.168, 13.67]]}, "run_times": ["melt and quench of 2 cells with the learned potential PET-MAD, 64 runs (164 atoms): 2,065 to 4,685 s each on 4 vCPUs (AMD EPYC, Intel Xeon).", "r²SCAN relaxation, 128 runs (164 atoms): 97 to 764 s each on 16 vCPUs (AMD EPYC, Intel Xeon).", "HSE06 single point, 4 runs (164 atoms): 404 to 773 s each on 16 vCPUs (AMD EPYC, Intel Xeon)."]}